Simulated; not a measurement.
{"formula": "K2Hg(NO3)2", "space_group": "C2/m", "property": "spin–orbit splittings at the band edges", "method": {"name": "r²SCAN with spin–orbit coupling", "program": "dft", "known_error": "In our tests on 11 semiconductors with no atom heavier than tellurium, r²SCAN's split-off energies were typically 5% under the measured ones (in Carrier and Wei, arXiv:cond-mat/0403409), while its gaps are usually too narrow, and its spin splittings have had only one test against measurement (Sakano et al., arXiv:1205.3005)."}, "notes": ["The bands, and so the gap, were made self-consistent with spin–orbit coupling, with no atom moved.", "The crystal has an inversion, which with time reversal keeps every level twofold, so no band's spins are split.", "Coordinates of k are in the reciprocal axes of the conventional cell.", "The remaining notes are on the crystal's structure and ground state.", "The gap in r²SCAN is typically 20 to 30% too narrow, by our tests."], "values": {"r²SCAN_gap_without_the_coupling_eV": 3.41, "r²SCAN_gap_with_the_coupling_eV": 3.4, "valence_top_at": "near k = (0.03, 0.53, −0.44)", "conduction_bottom_at": "zone-boundary point k = (1, 0, −0.5)", "valence_spin_splitting_meV": 0, "valence_spin_splitting_coefficient_α_eV_Å": 0, "conduction_spin_splitting_meV": 0, "conduction_spin_splitting_coefficient_α_eV_Å": 0}, "structure": {"cell": {"a": 10.108, "b": 5.266, "c": 8.66, "beta": 108.79}, "sites": [["K", "4i", 0.1775, 0, 0.6512], ["Hg", "2a", 0, 0, 0], ["N", "4i", 0.5006, 0, 0.3289], ["O", "4i", 0.3704, 0, 0.2698], ["O", "8j", 0.0664, 0.2934, 0.3583]], "relaxed_in": "r²SCAN", "starting_structure": "a calculated one from the Alexandria database"}, "ground_state": {"method": "r²SCAN", "program": "dft", "energy_above_hull_meV_per_atom": 62, "magnetic_order": "none"}, "notes_on_the_results": {"notes": ["Without the coupling, neither edge is a threefold level that lies clear of the other bands, so no split-off energy is given."]}, "run_times": {"this_property": ["r²SCAN+SOC single point with band energies (11 atoms, 64 k-points, with a search for the band edges over many further k-points): 9 s on 16 vCPUs (Intel Xeon)."]}}